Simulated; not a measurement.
{"material": "amorphous La₅₆Al₄₄ oxynitride with 30% N", "family": "amorphous high-κ oxides", "design": {"base": "La", "second": "Al", "second_percent": 44, "third": null, "third_percent": 0, "fourth": null, "fourth_percent": 0, "nitrogen": 30}, "nominal_atomic_percent": {"Al": 19.09, "La": 24.3, "N": 16.98, "O": 39.62}, "method": "One cell of this glass, which learned potentials quenched from the melt and DFT then relaxed. One cell's values scatter about the glass's. Springs kept the hot anions from pairing. So fast a quench leaves more disorder than a real glass has, and the composition may really crystallise or unmix. VASP then calculated the cells in r²SCAN+rVV10 at one k-point, without spin. A cell counts as relaxed if no force is over 0.15 eV/Å. A learned potential proposes how the ions follow a strain or a field, and directions in which it slides are pinned. That can leave one cell's modulus a fifth too high. The moduli are Voigt's averages, an upper bound. Neighbours are counted within 1.32 times the cation's usual distance to its three nearest anions, and their means are over the cations. The mean bond length averages each kind of bond's median. The formation energy is from the elements' crystals and molecules, whose runs had their own cutoff and k-meshes, with no correction. The electrons' responses are plain r²SCAN's. The spectrum is of independent electrons on a finer mesh, with the empty bands raised by HSE06's shift. Tauc's line is fitted where α is 30,000 to 200,000 per cm, and no gap is given where it ends well below the cells' lowest transitions. The index is at 633 nm, from ε∞ in a finite field, with that spectrum's dispersion.", "check_against_measurements": {"summary": "Against measurements on dense films and bulk glasses of oxides and oxynitrides, this method's mean error, and its root-mean-square error in a change, were: density 1% low and 5% (45 cases); Young's modulus 18% low and 21% (29 cases); index 1% high and 3% (34 cases); dielectric constant κ 3% low and 37% (76 cases); Tauc gap 13% low and 23% (31 cases, and 1 with no value). Over amorphous materials of all sorts, they were 1% high and 2% for 50 bond lengths, and 1% high and 13% for 53 coordination numbers. No formation energy or thermal conductivity was compared.", "properties": {"density": {"bar": "met", "least_change_taken_as_resolved": "12%"}, "Young's modulus": {"bar": "missed, with an error in a change of 21% (23% among films), against a bar of 11% and 64% for predicting no change", "least_change_taken_as_resolved": "26%"}, "refractive index": {"bar": "missed, with an error in a change of 4.1% among films, against a bar of 3.5% and 19% for predicting no change", "least_change_taken_as_resolved": "7%"}, "dielectric constant κ": {"bar": "missed, with an error in a change of 37% (45% among films), against a bar of 15% and 90% for predicting no change", "least_change_taken_as_resolved": "57%"}, "Tauc gap": {"bar": "missed, with an error in a change of 23%, against a bar of 9% and 39% for predicting no change", "least_change_taken_as_resolved": "26%"}, "mean bond length": {"bar": "missed, with an error in a change of 2.7% among films, against a bar of 2% and 22% for predicting no change", "least_change_taken_as_resolved": "4%"}, "mean coordination number": {"bar": "missed, with an error in a change of 13% (15% among films), against a bar of 10% and 69% for predicting no change", "least_change_taken_as_resolved": "17%"}}}, "known_limit": "In the comparison with measurements, five of nine films with much La or Zr had a calculated κ of 1.6 to 1.8 times the measured one, though two of LaLuO₃ had a third too little. So a rise in κ that comes from adding either may not be real.", "atoms_in_the_cell": {"Al": 19, "La": 24, "N": 17, "O": 39}, "density_g_per_cm3": 5.185, "youngs_modulus_gpa": 104.758, "mean_coordination": 5.326, "mean_bond_length_angstrom": 2.285, "formation_energy_ev_per_atom": -2.829, "bulk_modulus_gpa": 101.555, "shear_modulus_gpa": 39.44, "failures": [], "structure_from_the_learned_potential": {"cubic_cell_side_angstrom": 11.469, "positions_angstrom": {"Al": [[11.097, 4.369, 0.269], [7.327, 5.195, 11.196], [9.056, 2.81, 4.299], [2.521, 7.763, 6.888], [10.276, 5.458, 2.841], [5.947, 2.052, 10.742], [1.815, 4.825, 2.314], [3.341, 10.235, 10.528], [6.27, 10.717, 9.288], [4.531, 9.433, 6.783], [1.077, 5.254, 5.098], [5.61, 6.337, 6.668], [6.193, 1.754, 2.822], [9.964, 9.85, 6.386], [4.975, 4.677, 9.213], [10.412, 2.923, 6.458], [10.099, 5.625, 9.77], [1.779, 10.687, 1.94], [10.622, 10.765, 0.536]], "La": [[9.571, 11.177, 3.462], [4.456, 3.984, 0.914], [1.622, 4.566, 8.293], [8.783, 2.714, 0.951], [4.186, 1.502, 8.31], [7.418, 8.526, 4.333], [7.998, 7.567, 8.466], [7.573, 3.486, 8.082], [6.72, 10.675, 1.012], [6.94, 5.175, 3.578], [1.403, 0.225, 7.158], [3.921, 3.341, 5.286], [9.689, 5.946, 6.078], [1.805, 6.624, 11.388], [3.583, 10.974, 4.239], [0.277, 8.972, 9.477], [9.261, 0.337, 9.329], [1.566, 1.574, 10.885], [0.487, 8.344, 3.874], [0.654, 2.167, 2.839], [4.881, 7.64, 9.783], [9.01, 7.704, 0.816], [6.542, 0.376, 5.768], [3.807, 7.206, 3.745]], "N": [[6.268, 3.844, 10.35], [8.218, 9.524, 2.33], [5.183, 9.985, 10.581], [3.323, 1.083, 6.049], [9.202, 4.882, 11.258], [0.215, 5.579, 1.626], [4.429, 7.695, 7.276], [0.355, 5.08, 10.185], [2.401, 9.219, 2.949], [9.382, 3.889, 2.952], [0.137, 4.319, 6.458], [11.058, 2.561, 0.639], [11.442, 11.1, 2.129], [6.156, 5.733, 8.308], [1.944, 6.909, 5.369], [6.79, 1.03, 9.51], [1.972, 4.122, 3.975]], "O": [[6.047, 2.342, 6.661], [6.714, 4.841, 1.362], [3.941, 3.856, 8.015], [7.806, 9.821, 9.203], [9.192, 5.334, 8.283], [5.718, 0.139, 3.231], [10.862, 8.989, 0.302], [1.515, 7.316, 8.273], [6.37, 1.711, 1.037], [9.938, 7.408, 9.797], [11.108, 10.108, 5.077], [5.397, 9.625, 5.237], [9.72, 2.13, 7.86], [10.45, 1.872, 4.941], [8.49, 10.575, 5.67], [4.153, 2.107, 10.746], [3.125, 5.949, 1.829], [6.008, 7.221, 3.16], [8.977, 6.7, 2.988], [9.576, 8.18, 6.638], [2.451, 10.986, 0.35], [7.271, 6.717, 5.954], [10.724, 10.467, 7.842], [2.74, 9.592, 6.471], [2.194, 3.467, 1.21], [8.765, 3.671, 5.82], [7.114, 6.95, 10.83], [1.664, 2.131, 8.59], [5.433, 10.668, 7.697], [8.969, 0.092, 0.435], [7.805, 1.703, 3.669], [3.826, 5.536, 10.352], [2.404, 0.724, 2.753], [11.294, 11.293, 10.435], [11.147, 6.036, 4.278], [4.986, 5.463, 5.237], [2.649, 11.083, 9.094], [5.311, 3.17, 3.282], [2.723, 8.546, 10.504]]}}, "structure_relaxed_by_dft": {"cubic_cell_side_angstrom": 11.468, "positions_angstrom": {"Al": [[11.067, 4.324, 0.236], [7.348, 5.175, 11.12], [9.018, 2.833, 4.251], [2.643, 7.602, 7.12], [10.34, 5.56, 2.833], [5.926, 2.033, 10.711], [1.806, 4.888, 2.213], [3.313, 10.229, 10.585], [6.207, 10.732, 9.245], [4.481, 9.403, 6.789], [1.106, 5.191, 5.077], [5.681, 6.362, 6.691], [6.176, 1.788, 2.812], [9.964, 9.872, 6.425], [4.999, 4.681, 9.174], [10.362, 2.848, 6.396], [10.15, 5.548, 9.693], [1.693, 10.651, 2.007], [10.556, 10.922, 0.528]], "La": [[9.624, 11.196, 3.522], [4.457, 3.971, 0.88], [1.592, 4.5, 8.178], [8.763, 2.729, 0.982], [4.109, 1.488, 8.284], [7.416, 8.542, 4.3], [8.113, 7.523, 8.45], [7.556, 3.461, 8.057], [6.704, 10.707, 1.02], [6.944, 5.214, 3.498], [1.25, 0.283, 7.195], [3.954, 3.411, 5.3], [9.644, 5.866, 5.915], [1.84, 6.498, 11.162], [3.521, 11.015, 4.287], [0.386, 9.094, 9.601], [9.201, 0.289, 9.311], [1.544, 1.607, 10.919], [0.708, 8.427, 4.597], [0.686, 2.232, 2.876], [4.984, 7.673, 9.875], [9.062, 7.73, 0.816], [6.528, 0.331, 5.764], [3.767, 7.141, 3.699]], "N": [[6.258, 3.82, 10.321], [8.208, 9.558, 2.315], [5.161, 10.048, 10.598], [3.139, 1.131, 6.069], [9.198, 4.81, 11.146], [0.182, 5.565, 1.531], [4.53, 7.698, 7.404], [0.358, 4.886, 10.105], [2.317, 9.241, 3.118], [9.368, 4.032, 3.017], [0.105, 4.205, 6.318], [11.011, 2.547, 0.732], [11.383, 11.188, 2.126], [6.258, 5.678, 8.29], [2.072, 6.651, 5.68], [6.768, 1.026, 9.458], [2.057, 4.206, 3.876]], "O": [[6.01, 2.312, 6.608], [6.731, 4.884, 1.298], [3.955, 3.877, 7.973], [7.675, 9.746, 9.09], [9.262, 5.306, 8.177], [5.666, 0.219, 3.34], [10.709, 9.17, 0.186], [1.653, 7.2, 8.53], [6.309, 1.737, 1.028], [10.076, 7.34, 9.767], [11.212, 10.444, 5.312], [5.335, 9.608, 5.245], [9.758, 1.987, 7.792], [10.389, 1.852, 4.847], [8.469, 10.524, 5.735], [4.135, 2.077, 10.716], [3.146, 5.973, 1.733], [5.931, 7.26, 3.134], [8.985, 6.752, 3.026], [9.851, 8.141, 6.281], [2.342, 10.921, 0.39], [7.319, 6.808, 5.991], [10.602, 10.299, 7.987], [2.654, 9.406, 6.474], [2.182, 3.516, 1.113], [8.697, 3.575, 5.824], [7.192, 6.949, 10.78], [1.67, 2.134, 8.623], [5.314, 10.712, 7.675], [8.896, 0.186, 0.384], [7.835, 1.723, 3.531], [3.894, 5.523, 10.329], [2.365, 0.724, 2.749], [11.251, 11.439, 10.428], [11.287, 6.145, 4.237], [5.063, 5.501, 5.251], [2.538, 10.987, 9.134], [5.331, 3.231, 3.273], [2.789, 8.519, 10.619]]}}, "run_times": ["melt and quench on the learned potential PET-MAD-S 1.6 (with VASP's single points, to correct its pressure), 6 runs (97 to 99 atoms): 6,876 to 7,083 s each on 4 vCPUs (AMD EPYC).", "r²SCAN+rVV10 relaxation in VASP, 6 runs (97 to 99 atoms): 483 to 1,928 s each on 16 vCPUs (AMD EPYC).", "r²SCAN response to a field in VASP, 4 runs (97 to 99 atoms): 2,030 to 3,954 s each on 16 vCPUs (AMD EPYC).", "r²SCAN+rVV10 force constants in VASP, 4 runs (97 to 99 atoms): 704 to 1,454 s each on 16 vCPUs (AMD EPYC).", "r²SCAN+rVV10 elastic constants in VASP, 6 runs (97 to 99 atoms): 1,141 to 2,005 s each on 16 vCPUs (AMD EPYC, Intel Xeon).", "HSE06 levels in VASP, 4 runs (97 to 99 atoms): 301 to 482 s each on 16 vCPUs (AMD EPYC).", "r²SCAN optical spectrum in VASP, 4 runs (97 to 99 atoms): 870 to 1,671 s each on 16 vCPUs (AMD EPYC, Intel Xeon)."]}